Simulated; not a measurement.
{"formula": "Ba2FeV2O8(OH)", "space_group": "P2_1/m", "property": "refractive index and optical absorption", "method": {"name": "r²SCAN+U by independent particles, moved to HSE06's gap, without excitons, local fields, phonons or spin–orbit coupling", "program": "dft", "known_error": "We have no test on magnets, and in our tests on 54 other crystals with direct gaps over 1.2 eV, it missed the refractive index measured below the gap by 3% on average."}, "notes": ["In a magnet one shift for all transitions is crude, and those within an ion's own shell, which colour many such crystals, are missing.", "The onsets share the error of HSE06's gap. In our tests on 44 magnetic insulators of 3d metals, HSE06 missed the measured gap, mostly an edge of absorption, by 0.7 eV on average, and was usually too wide.", "Coordinates of k are in the reciprocal axes of the conventional cell.", "The remaining notes are on the crystal's structure and ground state.", "In our tests on oxides, the gap in r²SCAN with a U missed measured ones by 0.5 eV on average, and was about as often too wide as too narrow.", "r²SCAN+U can choose the wrong magnetic order, or give one to a crystal that really has none."], "structure": {"cell": {"a": 7.876, "b": 6.173, "c": 9.205, "beta": 113.13}, "sites": [["Ba", "2e", 0.2622, 0.25, 0.7533], ["Ba", "2e", 0.6783, 0.25, 0.589], ["Fe", "2a", 0, 0, 0], ["V", "2e", 0.0473, 0.25, 0.3345], ["V", "2e", 0.4369, 0.25, 0.1719], ["O", "2e", 0.1915, 0.25, 0.0479], ["O", "2e", 0.2703, 0.25, 0.4579], ["O", "2e", 0.5519, 0.25, 0.0521], ["O", "2e", 0.8225, 0.25, 0.9312], ["O", "2e", 0.9232, 0.25, 0.4461], ["O", "4f", 0.0053, 0.0144, 0.2191], ["O", "4f", 0.4986, 0.031, 0.2912], ["H", "2e", 0.7283, 0.25, 0.9767]], "relaxed_in": "r²SCAN+U (U = 2.5 eV on Fe and 1 eV on V)", "starting_structure": "a measured one from the Crystallography Open Database"}, "values": {"refractive_index_at_long_wavelengths": 1.99, "electronic_permittivity": 3.97, "refractive_index_at_589_nm": 2.05, "refractive_index_at_589_nm_by_polarisation": {"nearly perpendicular to the bc plane": 2.01, "along b": 2.03, "at 8° from c": 2.1}, "birefringence_at_long_wavelengths": 0.083, "birefringence_at_589_nm": 0.092, "abbe_number": 25, "onset_of_direct_absorption_at_1_per_μm_eV": 3.97, "onset_above_band_gap_eV": 0.04, "onset_of_direct_absorption_at_10_per_μm_eV": 4.42, "direct_absorption_at_589_nm_per_μm": 0, "efficiency_of_an_ideal_solar_cell_0.5_μm_thick_by_direct_absorption_percent": 0.0}, "ground_state": {"method": "r²SCAN+U", "program": "dft", "energy_above_hull_meV_per_atom": 0, "magnetic_order": "antiferromagnetic"}, "notes_on_the_results": {"notes": ["Every transition is moved up by 1.05 eV, which makes the least direct gap 3.96 eV, as in HSE06. The band gap in HSE06 is 3.93 eV, and without phonons nothing is absorbed between the two.", "The transition across r²SCAN+U's least direct gap, at the zone-boundary point k = (0.5, 0, −0.5), is forbidden or nearly so: its Kane energy 2|p|²/m is under 0.01 eV. The first transition at that point whose mean Kane energy is 1 eV or more lies 1.47 eV higher.", "The polarisations' onsets lie close together: their spread, from where one reaches 1 per μm to where all do, is 0.05 eV.", "Up to 11 eV, the mean ε₂, smoothed, has peaks of 1.4 at 4.7 eV, 4.0 at 5.9 eV, 4.9 at 7.4 eV and 5.4 at 8.7 eV."]}, "run_times": {"this_property": ["HSE06 single point with band energies (30 atoms, 24 k-points, bands at 6 k-points, spin-polarised): 1.9 min on 16 vCPUs (AMD EPYC).", "r²SCAN+U single point with independent-particle optics, 2 runs (30 atoms, 100 k-points, spin-polarised): 97 s (1 k-point for the optics, 97 empty bands) and 68 min (139 empty bands) on 16 vCPUs (AMD EPYC).", "Together these used 19 vCPU-hours."]}}